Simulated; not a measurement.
{"formula": "ScNbSi", "space_group": "I4/mmm", "property": "magnetic ground state among collinear orders", "method": {"name": "r²SCAN", "program": "dft", "known_error": "On metals with no moment on V to Ni or in an f shell in our tests, it told rightly whether a magnet has a net moment or is an antiferromagnet in 4 of 7, gave moments to 7 of 18 that have no magnetic order, and made weak magnets' moments several times too large. Its competing phases and elements may have used any of our builds. Put on one zero, their energies agreed within 0.13 meV per atom in nine of ten, but about one magnetic run in fifty ended in another state."}, "notes": ["The moments are spins alone, and a site's is that within a sphere whose radius is about 0.4 of its atom's shortest bond."], "caution": "Some of these results are doubtful; see the notes after them.", "structure": {"cell": {"a": 3.866, "c": 14.826}, "sites": [["Sc", "4e", 0, 0, 0.1763], ["Nb", "4c", 0, 0.5, 0], ["Si", "4e", 0, 0, 0.368]], "relaxed_in": "r²SCAN", "starting_structure": "a calculated one from the Alexandria database"}, "values": {"magnetic_order": "antiferromagnetic", "kind_of_order_is_decided_in_this_method": true, "net_moment_μB_per_formula_unit": 0.0, "site_moments_μB": {"Sc": [0.19, -0.19]}, "list_of_orders": [{"order": "the ground state's order (spins opposed in all of the Sc–Sc pairs at 5.23 Å)", "energy_meV_per_magnetic_atom": -8.4}, {"order": "parallel spins", "energy_meV_per_magnetic_atom": 0}, {"order": "no moments", "energy_meV_per_magnetic_atom": 13.8}]}, "ground_state": {"method": "r²SCAN", "program": "dft", "energy_above_hull_meV_per_atom": 27}, "notes_on_the_results": {"notes": ["By their coarse meshes of k-points, the list's energies can be several meV off.", "In a separate calculation of its elastic constants at 0 K, a strain lowered the structure's energy, so it came out mechanically unstable. These values are for it undistorted.", "Another structure of this formula, one from Alexandria in space group P4/nmm, lies 27 meV per atom below the crystal.", "Spins are parallel out to 3.87 Å, and opposed in all of the Sc–Sc pairs at 5.23 Å and in none at 5.47 Å. The spins form (001) layers 2.2 to 5.2 Å apart, two up and two down. DFT often gives a metal weak moments that the real one lacks, so this one's may not be real.", "This is the lowest state found from nine collinear starts. The list's distances and energies, per Sc, are from rougher runs with fewer k-points, on the structure relaxed from parallel spins. With the full k-points, and relaxed only where that promised a gain, this state lies 4.5 meV per Sc below parallel spins. Relaxing this order promised next to no gain, so its structure is the one to which the parallel start relaxed."]}}